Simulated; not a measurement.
{"title": "Selective deposition: binding and first reactions of SiMe₂(nBu)(NMe₂) [butyl(dimethylamino)dimethylsilane] on amorphous Si₃N₄ with 4.3 NH₂ and 4.3 NH per nm²", "notation": "A star marks what is bound to the surface. Me is methyl, nBu is butyl and NMe₂ is dimethylamido.", "series": [{"series": "Selective deposition: SiMe₂(nBu)(NMe₂) [butyl(dimethylamino)dimethylsilane] on each surface", "what_changes": "the surface"}, {"series": "Selective deposition: each inhibitor on amorphous Si₃N₄ with 4.3 NH₂ and 4.3 NH per nm²", "what_changes": "the inhibitor"}], "method": {"slab": "The slab was cut from a glass that learned NEP potentials quenched from the melt, and that r²SCAN+rVV10 relaxed to zero stress. Its lower part is held, and the cut bonds there are capped with H. The learned PET-MAD-S 1.6 annealed both the glass and the slab's top, and r²SCAN+rVV10 then chose among several forms. The cell holds 2 copies of that patch, and the counts and areas in its description are for one. For this record DFT relaxed all but the 78 held atoms of the slab's 210 (Si₆₂N₉₂H₅₆), in a periodic cell of 14.85 by 15.68 Å at 91° (2.33 nm²) that is 32.5 Å high.", "dft": "Plane-wave PAW DFT, with a cutoff of 510 eV (around which the plane waves fade out), the Γ point alone, Gaussian smearing of 0.01 eV and a dipole correction. Each gas is one molecule in a box, at the same cutoff. Structures were converged on r²SCAN+rVV10's own forces, to 0.03 eV/Å unless a doubt says otherwise, by our optimiser, in which a learned potential only chooses the next point. Each energy is then a single point with a search for lower electronic states, magnetic ones included. The values in HSE06-D3(BJ), optB88-vdW, rev-vdW-DF2 and ωB97M-V are such single points on r²SCAN+rVV10's structures, and not those methods' own minima or saddles.", "search_for_poses": "Poses of the whole molecule were proposed by the learned potential PET-MAD-S 1.6.0 and another learned potential, from 240 starts and by brief heating. DFT relaxed 7 of the lowest. The bound state is the lowest that stayed whole, of those and of the reactions' own starts, and a lower one may exist.", "search_for_reactions": "The sorts of reaction were chosen by rule, from the molecule's groups and the face's sites. Each was searched with the potential PET-MAD (PET-MAD-S 1.6, learned from r²SCAN without spin), with D3(BJ) added, from many docked starts at a few sites of each kind and from the lowest poses, by climbing from half-made bonds and by driving them. A second search with a learned potential proposed further paths. DFT followed the likeliest paths of the likeliest sorts, going by their tops and by how firmly their products are held. A product is its own path's, and a lower one may lie at another site. A saddle has a negative curvature in DFT, and was followed down on both sides. No barrier was searched for between the gas, the bound state and a path's own start. A lower path, or another reaction altogether, may exist.", "warnings": "The optimiser's points go through the program's interface for dynamics, which can warn of a trajectory's energy whenever the search jumps to an unrelated structure. A real change of electronic state at a given structure shows against its single point, and is then listed as a doubt.", "states": "All of these are r²SCAN+rVV10's, unless a key names another method. An atom's number is its place in the cell, and a bonded neighbour is any atom within about 1.3 times the sum of the covalent radii, which at a saddle can be a mere contact. Energies count from the surface before the step, with any arriving gas far away. An imaginary wavenumber is from DFT's curvature along a direction that the optimiser's model gave, so its size is a lower limit. A slab's gap and edges are those of the whole thin slab at its k-points, surface states and underside included, so they aren't the material's own. Where a molecule has no bound empty level, its LUMO is a state of its box. The dipole is the whole cell's, and is positive where its positive end is on top. Lists of vibrations hold the other atoms still, and so can give a smaller imaginary one. Positions are those of the molecule and the atoms that hold it, with the vacuum along +z."}, "known_errors": ["This method's transition states missed our check against measurements: r²SCAN+rVV10 put 18 of 19, mostly of small molecules on silicon and metals, lower against the gas than experiments do, and was off by 0.38 eV on average (76% of their mean size, or 3.7 decades in a rate at 250 °C), and rev-vdW-DF2 by 0.30 eV (59%). A second check judged r²SCAN+rVV10's mean errors by pass marks that we fixed beforehand. Its measurements are mostly of small molecules, and its desorptions mostly of weakly bound ones, near 200 K. The 55 free-energy barriers to desorption from metals were 22% off, mostly too high, which passes, but is no better than guessing one value for all (rev-vdW-DF2 was 30% off, mostly too low, and misses). Without Au and Ag r²SCAN+rVV10's error is 32%, which would miss. The 31 on bare oxides and graphite were 18% off, which passes (rev-vdW-DF2 was 29% off, and misses). The 20 prefactors of desorption were 1.5 decades off, mostly too high, which only just passes, but is no better than guessing one value for all. The 16 free-energy barriers to a first reaction on metals were 26% off, mostly too low, which misses (rev-vdW-DF2 was 26% off, mostly too low, and misses). The 14 free-energy barriers to a layer's decomposition on metals were 51% off, mostly too high, which misses, and is no better than guessing one value for all (rev-vdW-DF2 was 50% off, and misses). The worst was four times too high, in a perfect layer that left its fragments no free site, and 3 more layers gave no value. The 10 chances that a precursor reacts at a collision were 4.2 decades off, too high in 8, which misses, and is no better than guessing one value for all (rev-vdW-DF2 was 4.0 decades off, too high in 8, and misses). About half of those references are our estimates from the dose that saturates a face, whereas the calculation is for its best site. The 12 chances that H₂ or CH₄ reacts at a collision with a metal were 1.6 decades off, too high in 12, which passes (rev-vdW-DF2 was 1.0 decades off, too high in 10, and passes). The 43 full layers' densities were 27% off, which misses. On metals the outcome was right for 42 of 43 molecules that react on heating, and 18 of 27 that leave whole, which misses. Another 5 of its slowest cases hadn't ended. No rate was checked for a precursor of Mo, Ru or Hf, on a native oxide, or for any precursor on a layer.", "In r²SCAN+rVV10, 39 bound states moved by 0.02 eV on average (1% of the binding), and by 0.2 eV at most. The tops of 34 fastest reactions moved by 0.11 eV (11% of the barrier): four were lower by 0.1 to 0.5 eV, and three were higher, the worst by 0.8 and 1.2 eV. Once a slower reaction's top fell by 0.5 eV, which made it the fastest. Both searches share their potentials and their rules for sites, so they can miss the same path.", "Outside the rates, energies are electronic ones, extrapolated to no smearing, with no zero-point, thermal or entropy terms and no spin–orbit coupling. They hold for this slab and coverage, and the slab's size wasn't varied for this case.", "The face is one ideal slab, without steps, defects or impurities other than any that its description names, and it carries one such molecule in each cell.", "These are calculated steps on ideal slabs, and no forecast of whether or where a film grows, even where the methods agree. A rule that we built on such steps called 22 of 50 published cases of selective deposition rightly (44%), where always saying “no selectivity” gets 25.", "The Si₃N₄ slab isn't in its lowest form. The values here count from the slab as it was prepared, unless they say otherwise."], "doubts": ["This is one patch of 1.2 nm² of one glass, whose sites differ from each other and from other patches'. Its top has tetrahedra that share an edge, which may be unusually reactive."], "binding": {"value": {"quantity": "adsorption energy, which is negative where it binds. With its sign turned it's the barrier to desorption, if none lies in the way of adsorption", "eV": {"r²SCAN+rVV10": -0.87, "HSE06-D3(BJ)": -0.92, "optB88-vdW": -1.04, "rev-vdW-DF2": -0.75, "ωB97M-V": -0.97}, "agreement": "The slab's 5 methods with dispersion agree on the sign, and span 0.29 eV, or 33% of r²SCAN+rVV10's value."}, "relaxed_poses_above_the_lowest_in_r²SCAN+rVV10_eV": "0.00, 0.03, 0.03, 0.05, 0.06, 0.08, 0.15. These are the relaxations' own energies, before any search for a lower magnetic state.", "held_by": "1 hydrogen bond between its N and the face's H", "shortest_distances_Å": {"its N to the face's H": 2.16}, "states": {"the surface alone": {"bonded_neighbours_Å": {"H203": "N199 1.01"}, "bader_charges_e": {"H203": 0.38}, "gap_eV": {"r²SCAN+rVV10": 3.77, "HSE06-D3(BJ)": 4.4}, "band_edges_from_the_vacuum_eV": {"r²SCAN+rVV10": {"highest_filled": -4.53, "lowest_empty": -0.76}, "HSE06-D3(BJ)": {"highest_filled": -5.15, "lowest_empty": -0.75}}, "dipole_e_Å": 0.96}, "the free molecule": {"bonded_neighbours_Å": {"Si211": "N234 1.73, C216 1.87, C223 1.88, C212 1.88", "C233": "H236 1.09, H237 1.10, H238 1.10, N234 1.45", "N234": "C235 1.45, C233 1.45, Si211 1.73"}, "bader_charges_e": {"Si211": 3.01, "C233": 0.4, "N234": -1.51}, "homo_lumo_gap_eV": {"r²SCAN+rVV10": 4.76, "HSE06-D3(BJ)": 5.12}}, "the bound molecule": {"bonded_neighbours_Å": {"H203": "N199 1.02", "Si211": "N234 1.76, C216 1.87, C223 1.87, C212 1.87", "C233": "H236 1.09, H237 1.10, H238 1.10, N234 1.46", "N234": "C233 1.46, C235 1.46, Si211 1.76"}, "bader_charges_e": {"H203": 0.42, "Si211": 3.0, "C233": 0.37, "N234": -1.49, "sum over the atoms from the gas": 0.0}, "gap_eV": {"r²SCAN+rVV10": 3.78, "HSE06-D3(BJ)": 4.4}, "dipole_e_Å": 1.05}}, "vibrations": {"method": "r²SCAN+rVV10, harmonic, with imaginary wavenumbers written as negative", "moving_atoms": "C8H22NSi", "zero_point_energy_less_the_reactants_eV": 0.06, "wavenumbers_per_cm": [3325, 3109, 3099, 3095, 3091, 3090, 3082, 3081, 3078, 3043, 3027, 3013, 3010, 3009, 3006, 3003, 3003, 2991, 2979, 2974, 2941, 2911, 1520, 1499, 1498, 1496, 1492, 1484, 1477, 1470, 1469, 1460, 1453, 1448, 1446, 1438, 1425, 1399, 1368, 1332, 1319, 1302, 1279, 1272, 1265, 1251, 1227, 1220, 1172, 1158, 1118, 1100, 1074, 1065, 1040, 1027, 971, 899, 889, 862, 837, 789, 764, 740, 717, 690, 687, 667, 631, 589, 411, 392, 383, 334, 289, 282, 265, 252, 240, 222, 209, 205, 193, 172, 148, 146, 120, 116, 97, 92, 68, 63, 60, 44, 32, 19]}, "positions_Å": "N199 14.16 10.18 14.00; H203 13.60 10.73 14.66; Si211 13.25 12.61 16.99; C212 13.07 12.51 18.85; H213 13.67 13.28 19.35; H214 12.03 12.66 19.16; H215 13.39 11.54 19.24; C216 12.73 14.30 16.38; H217 11.68 14.53 16.59; H218 12.90 14.39 15.30; H219 13.34 15.05 16.88; C220 18.18 10.15 17.05; C221 17.32 11.28 16.50; C222 15.88 11.24 17.01; C223 15.05 12.42 16.51; H224 17.77 9.18 16.77; H225 18.23 10.19 18.14; H226 19.20 10.19 16.67; H227 17.31 11.24 15.40; H228 17.77 12.25 16.77; H229 15.89 11.22 18.11; H230 15.44 10.29 16.69; H231 15.53 13.35 16.84; H232 15.10 12.47 15.41; C233 12.36 10.04 16.74; N234 12.25 11.39 16.21; C235 10.85 11.72 15.96; H236 13.40 9.79 16.98; H237 12.02 9.31 15.99; H238 11.76 9.89 17.64; H239 10.76 12.69 15.46; H240 10.26 11.75 16.89; H241 10.40 10.96 15.31"}, "reactions": [{"sort": "exchange of its NMe₂ with the face's N–H", "equation": "N–H* + SiMe₂(nBu)(NMe₂) → N–SiMe₂(nBu)* + HNMe₂", "reacting_bonds": {"where_the_path's_search_began": "at an NH₂ bonded to one Si, with that group's own hydrogen", "bonds_to_form": ["H203–N234", "Si211–N199"], "bonds_to_break": ["N199–H203"], "bonds_free_to_break_or_stay": ["Si211–N234"]}, "outcome": "One saddle was found on the path.", "values": [{"quantity": "barrier, from the bound molecule to the highest saddle", "eV": {"r²SCAN+rVV10": 1.38, "HSE06-D3(BJ)": 1.34, "optB88-vdW": 1.33, "rev-vdW-DF2": 1.29, "ωB97M-V": 1.42}, "agreement": "The slab's 5 methods with dispersion span 0.13 eV, or 9% of r²SCAN+rVV10's value."}, {"quantity": "energy of the highest saddle, from the reactants apart", "eV": {"r²SCAN+rVV10": 0.52, "HSE06-D3(BJ)": 0.41, "optB88-vdW": 0.29, "rev-vdW-DF2": 0.54, "ωB97M-V": 0.45}, "agreement": "The slab's 5 methods with dispersion agree on the sign, and span 0.25 eV, or 48% of r²SCAN+rVV10's value."}, {"quantity": "reaction energy with all the products on the surface, from the reactants apart", "eV": {"r²SCAN+rVV10": -1.04, "HSE06-D3(BJ)": -1.23, "optB88-vdW": -1.24, "rev-vdW-DF2": -0.94, "ωB97M-V": -1.13}, "agreement": "The slab's 5 methods with dispersion agree on the sign, and span 0.30 eV, or 29% of r²SCAN+rVV10's value."}, {"quantity": "reaction energy with the by-product in the gas, from the reactants apart", "eV": {"r²SCAN+rVV10": -0.59, "HSE06-D3(BJ)": -0.76, "optB88-vdW": -0.73, "rev-vdW-DF2": -0.54, "ωB97M-V": -0.67}, "agreement": "The slab's 5 methods with dispersion agree on the sign, and span 0.22 eV, or 37% of r²SCAN+rVV10's value."}, {"quantity": "desorption energy of the by-product, which includes the surface's relaxation afterwards, with no barrier searched for", "eV": {"r²SCAN+rVV10": 0.45, "HSE06-D3(BJ)": 0.48, "optB88-vdW": 0.52, "rev-vdW-DF2": 0.4, "ωB97M-V": 0.46}, "agreement": "The slab's 5 methods with dispersion agree on the sign, and span 0.12 eV, or 27% of r²SCAN+rVV10's value."}], "notes": ["Where two minima follow each other on the path, the saddle between them wasn't located. They can differ in conformation or in bonding."], "states": [{"state": "the path's start", "is": "a minimum", "energy_eV": -0.67, "lengths_Å": {"H203–N234": 2.08, "Si211–N199": 3.55, "N199–H203": 1.02, "Si211–N234": 1.74}, "bonded_neighbours_Å": {"N199": "H201 1.01, H203 1.02, Si127 1.72", "H203": "N199 1.02", "Si211": "N234 1.74, C216 1.87, C212 1.87, C223 1.89", "N234": "C233 1.45, C235 1.46, Si211 1.74"}, "bader_charges_e": {"N199": -1.6, "H203": 0.43, "Si211": 3.0, "N234": -1.51, "sum over the atoms from the gas": 0.02}, "gap_eV": {"r²SCAN+rVV10": 3.73, "HSE06-D3(BJ)": 4.35}, "dipole_e_Å": 1.08}, {"state": "the saddle", "is": "a saddle", "energy_eV": 0.52, "lengths_Å": {"H203–N234": 1.05, "Si211–N199": 2.42, "N199–H203": 1.76, "Si211–N234": 1.9}, "angles_deg": {"N199–H203–N234": 133, "Si211–N234–H203": 92, "H203–N199–Si211": 61, "N234–Si211–N199": 72}, "imaginary_wavenumber_per_cm": 121, "bonded_neighbours_Å": {"N199": "H201 1.02, Si127 1.69", "H203": "N234 1.05", "Si211": "C216 1.87, C223 1.89, C212 1.91, N234 1.90", "N234": "H203 1.05, C233 1.48, C235 1.48, Si211 1.90"}, "bader_charges_e": {"N199": -1.8, "H203": 0.47, "Si211": 2.93, "N234": -1.36}, "gap_eV": {"r²SCAN+rVV10": 3.66, "HSE06-D3(BJ)": 4.26}, "dipole_e_Å": 1.15}, {"state": "intermediate 1", "is": "a minimum", "energy_eV": 0.3, "lengths_Å": {"H203–N234": 1.02, "Si211–N199": 1.93, "N199–H203": 2.3, "Si211–N234": 2.04}}, {"state": "the path's end", "is": "a minimum", "energy_eV": -1.04, "lengths_Å": {"H203–N234": 1.02, "Si211–N199": 1.74, "N199–H203": 5.93, "Si211–N234": 4.6}, "bonded_neighbours_Å": {"N199": "H201 1.02, Si127 1.73, Si211 1.74", "H203": "N234 1.02", "Si211": "N199 1.74, C212 1.87, C216 1.87, C223 1.88", "N234": "H203 1.02, C233 1.45, C235 1.46"}, "bader_charges_e": {"N199": -1.98, "H203": 0.4, "Si211": 3.01, "N234": -1.07}, "gap_eV": {"r²SCAN+rVV10": 3.79, "HSE06-D3(BJ)": 4.44}, "dipole_e_Å": 0.86}, {"state": "the surface after the step", "is": "a minimum", "lengths_Å": {"Si211–N199": 1.74}, "bonded_neighbours_Å": {"N199": "H201 1.02, Si127 1.73, Si211 1.74", "Si211": "N199 1.74, C212 1.87, C216 1.87, C223 1.88"}, "bader_charges_e": {"N199": -1.97, "Si211": 3.01}, "gap_eV": {"r²SCAN+rVV10": 3.8, "HSE06-D3(BJ)": 4.45}, "band_edges_from_the_vacuum_eV": {"r²SCAN+rVV10": {"highest_filled": -4.57, "lowest_empty": -0.77}, "HSE06-D3(BJ)": {"highest_filled": -5.19, "lowest_empty": -0.74}}, "dipole_e_Å": 0.93}, {"state": "the leaving gas", "is": "a molecule of C₂H₇N", "lengths_Å": {"H203–N234": 1.01}, "bonded_neighbours_Å": {"H203": "N234 1.01", "N234": "H203 1.01, C233 1.45, C235 1.45"}, "bader_charges_e": {"H203": 0.34, "N234": -1.03}, "homo_lumo_gap_eV": {"r²SCAN+rVV10": 5.15, "HSE06-D3(BJ)": 5.61}}], "vibrations_at_its_top": {"method": "r²SCAN+rVV10, harmonic, with imaginary wavenumbers written as negative", "moving_atoms": "C8H23N2Si", "zero_point_energy_less_the_reactants_eV": 0.1, "wavenumbers_per_cm": [3508, 3147, 3132, 3118, 3103, 3102, 3098, 3086, 3083, 3074, 3069, 3053, 3038, 3033, 3020, 3012, 3011, 3004, 2999, 2998, 2989, 2977, 2944, 1513, 1512, 1506, 1493, 1491, 1488, 1485, 1475, 1469, 1463, 1457, 1453, 1451, 1448, 1435, 1427, 1390, 1371, 1333, 1317, 1309, 1270, 1263, 1246, 1227, 1218, 1209, 1132, 1120, 1093, 1059, 1043, 1039, 1014, 1012, 942, 905, 891, 890, 856, 821, 785, 759, 740, 730, 720, 701, 667, 621, 558, 531, 449, 404, 383, 369, 337, 313, 300, 282, 260, 251, 243, 230, 216, 213, 202, 176, 158, 145, 126, 118, 103, 91, 74, 59, 53, 37, 32, -117]}, "positions_Å": {"the saddle": "Si127 14.73 10.88 12.61; N199 14.05 10.41 14.09; H201 13.83 9.42 14.13; H203 13.44 11.91 14.78; Si211 14.49 10.87 16.43; C212 14.57 11.50 18.23; H213 15.13 10.76 18.81; H214 15.10 12.45 18.34; H215 13.59 11.59 18.71; C216 16.28 11.01 15.91; H217 16.93 11.29 16.74; H218 16.40 11.76 15.11; H219 16.63 10.07 15.48; C220 14.57 5.42 16.34; C221 13.76 6.67 16.65; C222 14.50 7.98 16.37; C223 13.63 9.21 16.66; H224 15.53 5.44 16.86; H225 14.77 5.34 15.26; H226 14.04 4.51 16.63; H227 13.45 6.66 17.70; H228 12.83 6.67 16.06; H229 14.84 7.99 15.33; H230 15.41 8.00 16.98; H231 12.74 9.16 16.03; H232 13.28 9.15 17.70; C233 11.94 12.09 16.17; N234 13.35 12.25 15.77; C235 13.82 13.64 15.96; H236 11.58 11.12 15.83; H237 11.34 12.87 15.70; H238 11.85 12.16 17.25; H239 14.85 13.74 15.62; H240 13.74 13.91 17.01; H241 13.22 14.32 15.36", "the surface after the step": "Si127 14.78 10.88 12.54; N199 14.13 10.17 13.97; H201 14.07 9.16 13.86; Si211 14.42 10.57 15.64; C212 13.45 12.10 16.08; H213 13.57 12.36 17.14; H214 13.82 12.96 15.51; H215 12.39 11.98 15.88; C216 16.23 10.89 15.99; H217 16.40 11.16 17.03; H218 16.60 11.71 15.36; H219 16.85 10.02 15.76; C220 14.73 5.24 16.55; C221 13.98 6.52 16.91; C222 14.54 7.76 16.22; C223 13.83 9.06 16.60; H224 15.78 5.31 16.84; H225 14.70 5.05 15.47; H226 14.30 4.37 17.04; H227 14.01 6.67 17.99; H228 12.92 6.42 16.65; H229 14.49 7.59 15.13; H230 15.61 7.84 16.45; H231 12.75 8.95 16.42; H232 13.94 9.24 17.67"}}], "rates": {"about": "Rates are by transition-state theory, from each named method's energies on r²SCAN+rVV10's structures, with a value for each temperature. The spread is the range of the methods' logarithms. rev-vdW-DF2 and optB88-vdW are close kin, so their agreement shows little. Gases are ideal, with their translation, rigid rotation, symmetry number and spin. Calculated vibrations are r²SCAN+rVV10's harmonic ones, of the whole molecule and of the surface's light atoms that it engages. A small imaginary one counts as real, and any under 50 cm⁻¹ is raised to that. Every site is taken to cover 0.2 nm², to match the calculated one, to ignore its neighbours and to trap each molecule that strikes it while it's empty. Desorption follows from that by detailed balance. “At once” marks a constant over kT/h, about 10¹³ s⁻¹, where this theory fails and no spread is given. A reaction's rate is how fast an unreacted site is converted for good, if that were its only reaction. A product can fall back until its by-product leaves, or until a further step uses it up, which is assumed to take a second. Only the time that a site spends unreacted is counted, so a rate can exceed that step's. The rate includes the wait for a molecule, so it can't exceed the collisions, and methods that all reach that limit may still differ on the barrier. Tunnelling, other conformers and a weakly bound molecule's free gliding are left out, so the spread isn't the whole error. These are single steps on an ideal face, and not rates of growth.", "celsius": [150, 250, 350, 450], "gas_pressure_Pa": 10, "log10_collisions_with_a_site_per_second": [4.3, 4.3, 4.2, 4.2], "the_whole_molecule": {"vibrations": "calculated", "entropy_of_adsorption_J_per_mol_K_at_250_C_and_1_bar": -213, "desorption": {"log10_prefactor_per_second_at_250_C": 19.2, "arrhenius_activation_energy_eV_at_250_C": {"r²SCAN+rVV10": 0.75, "optB88-vdW": 0.93, "HSE06-D3(BJ)": 0.81, "ωB97M-V": 0.85}, "log10_rate_constant_per_second": {"r²SCAN+rVV10": [10.2, 12.0, 13.1, "at once"], "rev-vdW-DF2": [11.6, "at once", "at once", "at once"], "optB88-vdW": [8.1, 10.2, 11.7, 12.7], "HSE06-D3(BJ)": [9.5, 11.4, 12.6, "at once"], "ωB97M-V": [9.0, 11.0, 12.3, "at once"], "spread": [3.5, null, null, null]}}, "log10_share_of_sites_taken_if_it_did_not_react": {"r²SCAN+rVV10": [-5.9, -7.7, -8.9, -9.7], "rev-vdW-DF2": [-7.3, -8.8, -9.8, -10.5], "optB88-vdW": [-3.8, -6.0, -7.4, -8.5], "HSE06-D3(BJ)": [-5.2, -7.1, -8.4, -9.3], "ωB97M-V": [-4.7, -6.7, -8.0, -9.0], "spread": [3.5, 2.8, 2.4, 2.0]}}, "reactions": [{"equation": "N–H* + SiMe₂(nBu)(NMe₂) → N–SiMe₂(nBu)* + HNMe₂", "vibrations": "calculated", "over_its_transition_state_from_the_bound_molecule": {"log10_prefactor_per_second_at_250_C": 11.3, "arrhenius_activation_energy_eV_at_250_C": {"r²SCAN+rVV10": 1.39, "rev-vdW-DF2": 1.3, "optB88-vdW": 1.34, "HSE06-D3(BJ)": 1.35, "ωB97M-V": 1.43}, "log10_rate_constant_per_second": {"r²SCAN+rVV10": [-5.3, -2.1, 0.1, 1.6], "rev-vdW-DF2": [-4.1, -1.2, 0.8, 2.3], "optB88-vdW": [-4.7, -1.6, 0.5, 2.0], "HSE06-D3(BJ)": [-4.7, -1.7, 0.4, 1.9], "ωB97M-V": [-5.8, -2.5, -0.3, 1.3], "spread": [1.7, 1.3, 1.1, 1.0]}}, "log10_reverse_rate_constant_per_second": {"r²SCAN+rVV10": [-7.1, -3.6, -1.2, 0.6], "rev-vdW-DF2": [-6.2, -2.9, -0.6, 1.1], "optB88-vdW": [-6.8, -3.3, -0.9, 0.8], "HSE06-D3(BJ)": [-8.2, -4.5, -1.9, -0.1], "ωB97M-V": [-7.5, -3.8, -1.4, 0.4], "spread": [2.0, 1.6, 1.3, 1.2]}, "desorption_of_its_by_product": {"log10_rate_constant_per_second": {"r²SCAN+rVV10": [12.9, "at once", "at once", "at once"], "rev-vdW-DF2": ["at once", "at once", "at once", "at once"], "optB88-vdW": [12.1, 13.0, "at once", "at once"], "HSE06-D3(BJ)": [12.6, "at once", "at once", "at once"], "ωB97M-V": [12.7, "at once", "at once", "at once"]}}, "log10_chance_that_a_colliding_molecule_reacts_before_it_leaves": {"r²SCAN+rVV10": [-15.5, -14.0, -13.0, -12.3], "rev-vdW-DF2": [-15.8, -14.3, -13.2, -12.5], "optB88-vdW": [-12.8, -11.8, -11.2, -10.7], "HSE06-D3(BJ)": [-14.3, -13.1, -12.2, -11.6], "ωB97M-V": [-14.8, -13.5, -12.5, -11.9], "spread": [3.0, 2.5, 2.0, 1.8]}, "log10_rate_per_site_per_second": {"r²SCAN+rVV10": [-11.2, -9.8, -8.8, -8.1], "rev-vdW-DF2": [-11.5, -10.0, -9.0, -8.3], "optB88-vdW": [-8.4, -7.6, -7.0, -6.5], "HSE06-D3(BJ)": [-10.0, -8.8, -8.0, -7.4], "ωB97M-V": [-10.4, -9.2, -8.3, -7.7], "spread": [3.1, 2.4, 2.0, 1.8]}}]}, "run_times": ["placing of the adsorbate's starts, by geometry alone: 6 s on 4 vCPUs (AMD EPYC).", "relaxations with a learned potential, and not DFT, 2 runs (241 atoms): 3 to 93 s each on one shared H100.", "anneals by molecular dynamics, and relaxations with a learned potential, and not DFT, 2 runs (231 to 241 atoms): 34 to 37 s each on one shared H100.", "search for poses with the learned potential PET-MAD-S 1.6.0 and D3 (241 atoms): 3,423 s on 16 vCPUs (AMD EPYC).", "r²SCAN+rVV10 relaxation, with the learned potential PET-MAD choosing the steps, 12 runs (210 to 241 atoms): 51 to 466 s each on 16 vCPUs (AMD EPYC, Intel Xeon).", "r²SCAN+rVV10 single point, with a search for lower electronic states, 11 runs (210 to 241 atoms): 93 to 371 s each on 16 vCPUs (AMD EPYC, Intel Xeon).", "r²SCAN+rVV10 relaxation of a molecule in the DFT code, with the learned potential PET-MAD choosing the steps (31 atoms): 83 s on 16 vCPUs (Intel Xeon).", "r²SCAN+rVV10 single point of a molecule in the DFT code, with a search for lower electronic states (31 atoms): 40 s on 16 vCPUs (AMD EPYC).", "search for the step's paths with the learned potential PET-MAD and D3(BJ) (241 atoms): 7,548 s on 16 vCPUs (Intel Xeon).", "first guesses at the step's saddles with the learned potential PET-MAD and D3(BJ) (241 atoms): 711 s on 16 vCPUs (AMD EPYC).", "searches for saddles and their ends with a learned potential, and not DFT, 3 runs (241 atoms): 58 to 377 s each on one shared H100.", "turning groups about their bonds, with no energies: 4 s on 4 vCPUs (Intel Xeon).", "checks of the proposed structures with the learned potential PET-MAD and D3(BJ) (241 atoms): 452 s on 8 vCPUs (AMD EPYC).", "r²SCAN+rVV10 search for saddles and their ends in the DFT code, with the learned potential PET-MAD choosing the steps (241 atoms): 1,486 s on 32 vCPUs (AMD EPYC).", "r²SCAN+rVV10 search for saddles and their ends in the DFT code, with the learned potential PET-MAD choosing the steps (241 atoms): 681 s on 16 vCPUs (AMD EPYC).", "r²SCAN+rVV10 relaxation of a molecule in the DFT code, with the learned potential PET-MAD choosing the steps (10 atoms): 27 s on 8 vCPUs (Intel Xeon).", "r²SCAN+rVV10 single point of a molecule in the DFT code, with a search for lower electronic states (10 atoms): 26 s on 8 vCPUs (Intel Xeon).", "rev-vdW-DF2 single point of a molecule in the DFT code, with a search for lower electronic states (31 atoms): 26 s on 16 vCPUs (AMD EPYC).", "optB88-vdW single point of a molecule in the DFT code, with a search for lower electronic states (31 atoms): 25 s on 16 vCPUs (AMD EPYC).", "HSE06-D3(BJ) single point of a molecule in the DFT code, with a search for lower electronic states (31 atoms): 12 s on one H100.", "ωB97M-V single point of a molecule in the DFT code, with a search for lower electronic states (31 atoms): 154 s on 16 vCPUs (Intel Xeon).", "rev-vdW-DF2 single point of a molecule in the DFT code, with a search for lower electronic states (10 atoms): 48 s on 8 vCPUs (Intel Xeon).", "optB88-vdW single point of a molecule in the DFT code, with a search for lower electronic states (10 atoms): 51 s on 8 vCPUs (Intel Xeon).", "HSE06-D3(BJ) single point of a molecule in the DFT code, with a search for lower electronic states (10 atoms): 15 s on 8 vCPUs (AMD EPYC).", "ωB97M-V single point of a molecule in the DFT code, with a search for lower electronic states (10 atoms): 38 s on 8 vCPUs (AMD EPYC).", "rev-vdW-DF2 single point, with a search for lower electronic states, 2 runs (210 to 241 atoms): 94 to 101 s each on 16 vCPUs (AMD EPYC).", "optB88-vdW single point, with a search for lower electronic states, 2 runs (210 to 241 atoms): 79 to 326 s each on 16 vCPUs (AMD EPYC, Intel Xeon).", "HSE06-D3(BJ) single point, with a search for lower electronic states, 2 runs (210 to 241 atoms): 444 to 553 s each on 16 vCPUs (AMD EPYC).", "a run of the DFT code that needed more memory, 3 runs (210 to 241 atoms): 631 to 1,262 s each on 16 vCPUs (AMD EPYC, Intel Xeon).", "ωB97M-V single point, with a search for lower electronic states (210 atoms): 55 s on one H200.", "rev-vdW-DF2 single points on 4 structures in the DFT code, with a search for lower electronic states (241 atoms): 516 s on 16 vCPUs (Intel Xeon).", "optB88-vdW single points on 4 structures in the DFT code, with a search for lower electronic states (241 atoms): 718 s on 16 vCPUs (Intel Xeon).", "HSE06-D3(BJ) single points on 4 structures in the DFT code, with a search for lower electronic states (241 atoms): 1,930 s on 16 vCPUs (AMD EPYC).", "ωB97M-V single points on 4 structures in the DFT code, with a search for lower electronic states (241 atoms): 7,222 s on 32 vCPUs (Intel Xeon).", "r²SCAN+rVV10 force constants by finite differences in the DFT code, 21 runs (31 to 241 atoms): 267 to 3,605 s each on 16 vCPUs (AMD EPYC, Intel Xeon).", "ωB97M-V single point, with a search for lower electronic states (241 atoms): 1,627 s on 32 vCPUs (Intel Xeon).", "r²SCAN+rVV10 force constants by finite differences in the DFT code (10 atoms): 305 s on 8 vCPUs (Intel Xeon)."]}